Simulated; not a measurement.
{"material": "amorphous Sc₀.₈Ba₀.₂O₁.₄ on GaN", "family": "amorphous insulators on GaN and silicon carbide", "design": {"channel": "GaN", "host": "Sc", "guest": "Ba", "share": 0.2, "nitrogen": 0}, "what": "one periodic stack of amorphous Sc₀.₈Ba₀.₂O₁.₄ and GaN(0001), with two interfaces", "formula": "Ba9Ga120Sc36H18N120O72", "method": "Quenched from the melt with the learned potential PET-MAD, and partly relaxed in r²SCAN with the channel's inner planes held. The barriers use this stack's line-up, HSE06 edges for the channel, and dielectric-dependent PBE0 edges for the vibrating glass. The channel is two mirrored halves, whose backs are capped with hydrogen and face each other across a gap.", "check_against_measurements": {"summary": "Barriers for holes were compared with 18 photoemission values from three groups, mostly of simple oxides on GaN. A change of insulator within one group's values was 0.63 eV off, against 1.03 eV for predicting no change, but among the metal oxides alone it was hardly better than predicting no change. Barriers for electrons failed the same check (1.6 eV off, no better than no change), and oxynitrides, the interface's own dipole and the other properties are unchecked.", "properties": {"barrier for holes": {"bar": "missed, with an error in a change of 0.63 eV, where 0.5 was allowed and predicting no change gives 1.03", "least_change_taken_as_resolved": "0.65 eV"}}, "failed": {"barrier for electrons": "an error in a change of 1.63 eV, against a bar of 0.50 and 1.60 for predicting no change"}}, "known_limit": "Against 12 measured cases on GaN and SiC, ten of this method's conduction edges were within about 0.8 eV, as often high as low. MgO's was about 3 eV too low, and that of an oxide of Al and Ti 1.5 eV too high. So a change in the barrier for electrons between insulators was no better than predicting none.", "caveats": ["By our own rule, a cell is partly crystallised if its cations' strongest Bragg peak is over half a perfect crystal's. Glassy ones have 0.15 to 0.4 of it, and some lie between.", "The hybrid's gaps of these glasses can miss those of real films by about 2 eV either way. Silica's is 9.9 eV against a measured 8.9 (Afanas'ev and Stesmans, 2000), and MgO's barriers on GaN are 2.3 eV for holes and 0.1 for electrons, against a measured 1.2 and 2.8 (Supardan and colleagues, 2019)."], "quench_ps": 13.8, "partly_crystallised": false, "strongest_bragg_peak_of_the_cations": 0.277, "barriers_ev": {"electrons": 1.687, "holes": 0.764}, "r2scan_gap_at_one_k_point_ev": 2.201, "largest_force_left_ev_angstrom": 0.093, "structure_from_learned_potential": {"lattice_angstrom": [[9.567, 5.524, 0.0], [-9.567, 5.524, 0.0], [0.0, 0.0, 48.98]], "sites_fractional": [["Ga", 0.0006, 0.5013, 0.5712], ["Ga", 0.1647, 0.8322, 0.5739], ["Ga", 0.9999, 0.0022, 0.5647], ["Ga", 0.1653, 0.3391, 0.5719], ["Ga", 0.3325, 0.6667, 0.5725], ["Ga", 0.326, 0.166, 0.5767], ["Ga", 0.4949, 0.4996, 0.5755], ["Ga", 0.6636, 0.8312, 0.5749], ["Ga", 0.4949, 0.0007, 0.5738], ["Ga", 0.6655, 0.3349, 0.5648], ["Ga", 0.8312, 0.6666, 0.5759], ["Ga", 0.8324, 0.1692, 0.5726], ["N", 0.1667, 0.6685, 0.559], ["N", 0.3295, 0.0029, 0.561], ["N", 0.166, 0.1705, 0.5591], ["N", 0.3343, 0.5018, 0.5591], ["N", 0.5019, 0.8376, 0.56], ["N", 0.4953, 0.3321, 0.561], ["N", 0.6651, 0.6657, 0.5614], ["N", 0.8298, 0.9994, 0.56], ["N", 0.6633, 0.1655, 0.5594], ["N", 0.8319, 0.5034, 0.559], ["N", 0.9979, 0.8327, 0.56], ["N", 0.9955, 0.3321, 0.5584], ["Ga", 0.1677, 0.6673, 0.5197], ["Ga", 0.3328, 0.0007, 0.5208], ["Ga", 0.169, 0.1693, 0.5191], ["Ga", 0.3341, 0.501, 0.5198], ["Ga", 0.5003, 0.8337, 0.5203], ["Ga", 0.4967, 0.3334, 0.5199], ["Ga", 0.6663, 0.6663, 0.5211], ["Ga", 0.8304, 0.9992, 0.5192], ["Ga", 0.6658, 0.1643, 0.519], ["Ga", 0.8352, 0.5026, 0.5189], ["Ga", 0.9999, 0.8308, 0.5194], ["Ga", 0.9997, 0.3332, 0.5193], ["N", 0.0, 0.5, 0.5067], ["N", 0.1667, 0.8333, 0.5067], ["N", 0.0, 0.0, 0.5067], ["N", 0.1667, 0.3333, 0.5067], ["N", 0.3333, 0.6667, 0.5067], ["N", 0.3333, 0.1667, 0.5067], ["N", 0.5, 0.5, 0.5067], ["N", 0.6667, 0.8333, 0.5067], ["N", 0.5, 0.0, 0.5067], ["N", 0.6667, 0.3333, 0.5067], ["N", 0.8333, 0.6667, 0.5067], ["N", 0.8333, 0.1667, 0.5067], ["Ga", 0.0, 0.5, 0.4668], ["Ga", 0.1667, 0.8333, 0.4668], ["Ga", 0.0, 0.0, 0.4668], ["Ga", 0.1667, 0.3333, 0.4668], ["Ga", 0.3333, 0.6667, 0.4668], ["Ga", 0.3333, 0.1667, 0.4668], ["Ga", 0.5, 0.5, 0.4668], ["Ga", 0.6667, 0.8333, 0.4668], ["Ga", 0.5, 0.0, 0.4668], ["Ga", 0.6667, 0.3333, 0.4668], ["Ga", 0.8333, 0.6667, 0.4668], ["Ga", 0.8333, 0.1667, 0.4668], ["N", 0.1667, 0.6667, 0.4537], ["N", 0.3333, 1.0, 0.4537], ["N", 0.1667, 0.1667, 0.4537], ["N", 0.3333, 0.5, 0.4537], ["N", 0.5, 0.8333, 0.4537], ["N", 0.5, 0.3333, 0.4537], ["N", 0.6667, 0.6667, 0.4537], ["N", 0.8333, 1.0, 0.4537], ["N", 0.6667, 0.1667, 0.4537], ["N", 0.8333, 0.5, 0.4537], ["N", 0.0, 0.8333, 0.4537], ["N", 1.0, 0.3333, 0.4537], ["Ga", 0.1667, 0.6667, 0.4138], ["Ga", 0.3333, 1.0, 0.4138], ["Ga", 0.1667, 0.1667, 0.4138], ["Ga", 0.3333, 0.5, 0.4138], ["Ga", 0.5, 0.8333, 0.4138], ["Ga", 0.5, 0.3333, 0.4138], ["Ga", 0.6667, 0.6667, 0.4138], ["Ga", 0.8333, 1.0, 0.4138], ["Ga", 0.6667, 0.1667, 0.4138], ["Ga", 0.8333, 0.5, 0.4138], ["Ga", 0.0, 0.8333, 0.4138], ["Ga", 1.0, 0.3333, 0.4138], ["N", 0.0, 0.5, 0.4007], ["N", 0.1667, 0.8333, 0.4007], ["N", 0.0, 0.0, 0.4007], ["N", 0.1667, 0.3333, 0.4007], ["N", 0.3333, 0.6667, 0.4007], ["N", 0.3333, 0.1667, 0.4007], ["N", 0.5, 0.5, 0.4007], ["N", 0.6667, 0.8333, 0.4007], ["N", 0.5, 0.0, 0.4007], ["N", 0.6667, 0.3333, 0.4007], ["N", 0.8333, 0.6667, 0.4007], ["N", 0.8333, 0.1667, 0.4007], ["Ga", 0.0, 0.5, 0.3607], ["Ga", 0.1667, 0.8333, 0.3607], ["Ga", 0.0, 0.0, 0.3607], ["Ga", 0.1667, 0.3333, 0.3607], ["Ga", 0.3333, 0.6667, 0.3607], ["Ga", 0.3333, 0.1667, 0.3607], ["Ga", 0.5, 0.5, 0.3607], ["Ga", 0.6667, 0.8333, 0.3607], ["Ga", 0.5, 0.0, 0.3607], ["Ga", 0.6667, 0.3333, 0.3607], ["Ga", 0.8333, 0.6667, 0.3607], ["Ga", 0.8333, 0.1667, 0.3607], ["N", 0.1667, 0.6667, 0.3477], ["N", 0.3333, 1.0, 0.3477], ["N", 0.1667, 0.1667, 0.3477], ["N", 0.3333, 0.5, 0.3477], ["N", 0.5, 0.8333, 0.3477], ["N", 0.5, 0.3333, 0.3477], ["N", 0.6667, 0.6667, 0.3477], ["N", 0.8333, 1.0, 0.3477], ["N", 0.6667, 0.1667, 0.3477], ["N", 0.8333, 0.5, 0.3477], ["N", 0.0, 0.8333, 0.3477], ["N", 1.0, 0.3333, 0.3477], ["H", 0.3333, 1.0, 0.3268], ["H", 0.1667, 0.1667, 0.3268], ["H", 0.3333, 0.5, 0.3268], ["H", 0.5, 0.8333, 0.3268], ["H", 0.6667, 0.6667, 0.3268], ["H", 0.6667, 0.1667, 0.3268], ["H", 0.8333, 0.5, 0.3268], ["H", 0.0, 0.8333, 0.3268], ["H", 1.0, 0.3333, 0.3268], ["Ga", 0.9984, 0.4989, 0.0017], ["Ga", 0.1682, 0.8343, 0.0076], ["Ga", 0.0045, 0.0053, 0.0], ["Ga", 0.1695, 0.3356, 0.9995], ["Ga", 0.341, 0.6704, 0.001], ["Ga", 0.3352, 0.1713, 0.9964], ["Ga", 0.5015, 0.5024, 0.9983], ["Ga", 0.666, 0.8352, 0.0011], ["Ga", 0.5071, 0.0035, 0.9993], ["Ga", 0.6681, 0.3375, 0.9987], ["Ga", 0.8331, 0.6645, 0.9993], ["Ga", 0.837, 0.1697, 0.9999], ["N", 0.17, 0.6676, 0.0135], ["N", 0.3365, 0.004, 0.0116], ["N", 0.1708, 0.1691, 0.0127], ["N", 0.3358, 0.5008, 0.0132], ["N", 0.5023, 0.8373, 0.0141], ["N", 0.5002, 0.3346, 0.0119], ["N", 0.6673, 0.6677, 0.0128], ["N", 0.8352, 0.0016, 0.0131], ["N", 0.6704, 0.1719, 0.0127], ["N", 0.834, 0.5023, 0.0138], ["N", 0.0003, 0.8346, 0.013], ["N", 0.0031, 0.3336, 0.0138], ["Ga", 0.1672, 0.6649, 0.054], ["Ga", 0.3365, 0.0036, 0.053], ["Ga", 0.168, 0.1675, 0.0525], ["Ga", 0.334, 0.4993, 0.0528], ["Ga", 0.5006, 0.8341, 0.0534], ["Ga", 0.5002, 0.3338, 0.052], ["Ga", 0.666, 0.6661, 0.0527], ["Ga", 0.8334, 0.0005, 0.0529], ["Ga", 0.6679, 0.1682, 0.0525], ["Ga", 0.8326, 0.4999, 0.0531], ["Ga", 0.9976, 0.8332, 0.0536], ["Ga", 0.0006, 0.3324, 0.0532], ["N", 0.0, 0.5, 0.0661], ["N", 0.1667, 0.8333, 0.0661], ["N", 0.0, 0.0, 0.0661], ["N", 0.1667, 0.3333, 0.0661], ["N", 0.3333, 0.6667, 0.0661], ["N", 0.3333, 0.1667, 0.0661], ["N", 0.5, 0.5, 0.0661], ["N", 0.6667, 0.8333, 0.0661], ["N", 0.5, 0.0, 0.0661], ["N", 0.6667, 0.3333, 0.0661], ["N", 0.8333, 0.6667, 0.0661], ["N", 0.8333, 0.1667, 0.0661], ["Ga", 0.0, 0.5, 0.106], ["Ga", 0.1667, 0.8333, 0.106], ["Ga", 0.0, 0.0, 0.106], ["Ga", 0.1667, 0.3333, 0.106], ["Ga", 0.3333, 0.6667, 0.106], ["Ga", 0.3333, 0.1667, 0.106], ["Ga", 0.5, 0.5, 0.106], ["Ga", 0.6667, 0.8333, 0.106], ["Ga", 0.5, 0.0, 0.106], ["Ga", 0.6667, 0.3333, 0.106], ["Ga", 0.8333, 0.6667, 0.106], ["Ga", 0.8333, 0.1667, 0.106], ["N", 0.1667, 0.6667, 0.1191], ["N", 0.3333, 1.0, 0.1191], ["N", 0.1667, 0.1667, 0.1191], ["N", 0.3333, 0.5, 0.1191], ["N", 0.5, 0.8333, 0.1191], ["N", 0.5, 0.3333, 0.1191], ["N", 0.6667, 0.6667, 0.1191], ["N", 0.8333, 1.0, 0.1191], ["N", 0.6667, 0.1667, 0.1191], ["N", 0.8333, 0.5, 0.1191], ["N", 0.0, 0.8333, 0.1191], ["N", 1.0, 0.3333, 0.1191], ["Ga", 0.1667, 0.6667, 0.1591], ["Ga", 0.3333, 1.0, 0.1591], ["Ga", 0.1667, 0.1667, 0.1591], ["Ga", 0.3333, 0.5, 0.1591], ["Ga", 0.5, 0.8333, 0.1591], ["Ga", 0.5, 0.3333, 0.1591], ["Ga", 0.6667, 0.6667, 0.1591], ["Ga", 0.8333, 1.0, 0.1591], ["Ga", 0.6667, 0.1667, 0.1591], ["Ga", 0.8333, 0.5, 0.1591], ["Ga", 0.0, 0.8333, 0.1591], ["Ga", 1.0, 0.3333, 0.1591], ["N", 0.0, 0.5, 0.1721], ["N", 0.1667, 0.8333, 0.1721], ["N", 0.0, 0.0, 0.1721], ["N", 0.1667, 0.3333, 0.1721], ["N", 0.3333, 0.6667, 0.1721], ["N", 0.3333, 0.1667, 0.1721], ["N", 0.5, 0.5, 0.1721], ["N", 0.6667, 0.8333, 0.1721], ["N", 0.5, 0.0, 0.1721], ["N", 0.6667, 0.3333, 0.1721], ["N", 0.8333, 0.6667, 0.1721], ["N", 0.8333, 0.1667, 0.1721], ["Ga", 0.0, 0.5, 0.2121], ["Ga", 0.1667, 0.8333, 0.2121], ["Ga", 0.0, 0.0, 0.2121], ["Ga", 0.1667, 0.3333, 0.2121], ["Ga", 0.3333, 0.6667, 0.2121], ["Ga", 0.3333, 0.1667, 0.2121], ["Ga", 0.5, 0.5, 0.2121], ["Ga", 0.6667, 0.8333, 0.2121], ["Ga", 0.5, 0.0, 0.2121], ["Ga", 0.6667, 0.3333, 0.2121], ["Ga", 0.8333, 0.6667, 0.2121], ["Ga", 0.8333, 0.1667, 0.2121], ["N", 0.1667, 0.6667, 0.2252], ["N", 0.3333, 1.0, 0.2252], ["N", 0.1667, 0.1667, 0.2252], ["N", 0.3333, 0.5, 0.2252], ["N", 0.5, 0.8333, 0.2252], ["N", 0.5, 0.3333, 0.2252], ["N", 0.6667, 0.6667, 0.2252], ["N", 0.8333, 1.0, 0.2252], ["N", 0.6667, 0.1667, 0.2252], ["N", 0.8333, 0.5, 0.2252], ["N", 0.0, 0.8333, 0.2252], ["N", 1.0, 0.3333, 0.2252], ["H", 0.3333, 1.0, 0.246], ["H", 0.1667, 0.1667, 0.246], ["H", 0.3333, 0.5, 0.246], ["H", 0.5, 0.8333, 0.246], ["H", 0.6667, 0.6667, 0.246], ["H", 0.6667, 0.1667, 0.246], ["H", 0.8333, 0.5, 0.246], ["H", 0.0, 0.8333, 0.246], ["H", 1.0, 0.3333, 0.246], ["Sc", 0.2589, 0.6335, 0.6866], ["O", 0.8934, 0.0565, 0.7913], ["O", 0.4987, 0.3945, 0.9085], ["O", 0.2983, 0.1808, 0.6125], ["Ba", 0.754, 0.2058, 0.7676], ["Sc", 0.436, 0.889, 0.7438], ["O", 0.292, 0.4124, 0.8574], ["O", 0.5233, 0.0051, 0.9626], ["Sc", 0.8961, 0.1289, 0.8313], ["O", 0.1849, 0.7132, 0.6593], ["O", 0.9993, 0.0066, 0.9625], ["O", 0.5549, 0.5632, 0.7241], ["O", 0.0239, 0.5651, 0.7677], ["O", 0.4806, 0.4927, 0.6126], ["Ba", 0.232, 0.1424, 0.8581], ["O", 0.2704, 0.4143, 0.7708], ["O", 0.4137, 0.7893, 0.7083], ["O", 0.3527, 0.6852, 0.6094], ["O", 0.1599, 0.8126, 0.6109], ["Sc", 0.836, 0.3453, 0.9409], ["O", 0.0156, 0.3687, 0.9187], ["O", 0.4177, 0.16, 0.819], ["O", 0.6877, 0.0146, 0.8477], ["O", 0.0736, 0.7962, 0.8748], ["Sc", 0.1938, 0.7228, 0.7837], ["O", 0.1782, 0.8689, 0.811], ["O", 0.2859, 0.494, 0.7177], ["Ba", 0.8922, 0.8895, 0.6454], ["O", 0.4934, 0.0061, 0.6118], ["Ba", 0.938, 0.234, 0.6943], ["Sc", 0.8241, 0.8394, 0.9453], ["O", 0.1685, 0.2203, 0.9091], ["O", 0.5863, 0.6019, 0.6664], ["O", 0.0031, 0.2747, 0.8608], ["Sc", 0.0923, 0.2383, 0.7773], ["O", 0.6306, 0.015, 0.7293], ["Sc", 0.9804, 0.9408, 0.7989], ["Sc", 0.0092, 0.1657, 0.9386], ["O", 0.1532, 0.0836, 0.7784], ["O", 0.984, 0.0069, 0.8385], ["O", 0.8184, 0.1642, 0.61], ["O", 0.6873, 0.4232, 0.7794], ["O", 0.8278, 0.6739, 0.962], ["Sc", 0.4137, 0.4645, 0.6898], ["Sc", 0.5416, 0.8599, 0.8723], ["Ba", 0.6011, 0.3726, 0.6454], ["O", 0.6844, 0.6878, 0.9187], ["O", 0.5689, 0.703, 0.8656], ["Ba", 0.7823, 0.3105, 0.8734], ["O", 0.3241, 0.5182, 0.9159], ["O", 0.9252, 0.7022, 0.668], ["O", 0.3312, 0.6895, 0.7609], ["O", 0.7085, 0.4494, 0.6909], ["O", 0.6018, 0.4492, 0.849], ["O", 0.0009, 0.4892, 0.965], ["Sc", 0.0346, 0.6314, 0.8988], ["Sc", 0.6766, 0.5108, 0.9355], ["Sc", 0.1305, 0.4877, 0.7441], ["Sc", 0.3038, 0.0305, 0.7873], ["Sc", 0.3292, 0.8225, 0.6311], ["O", 0.9866, 0.4914, 0.6078], ["Sc", 0.9118, 0.5426, 0.6901], ["O", 0.1765, 0.7019, 0.9257], ["O", 0.3127, 0.519, 0.6611], ["Sc", 0.4977, 0.6792, 0.9359], ["O", 0.7283, 0.0638, 0.6675], ["O", 0.4857, 0.9977, 0.786], ["O", 0.3526, 0.6666, 0.9638], ["O", 0.3622, 0.2939, 0.6703], ["O", 0.8548, 0.6698, 0.6124], ["Sc", 0.6516, 0.9984, 0.6311], ["Sc", 0.534, 0.0457, 0.825], ["O", 0.3975, 0.9042, 0.8552], ["Sc", 0.7211, 0.6446, 0.6988], ["Ba", 0.0516, 0.9024, 0.7274], ["Sc", 0.851, 0.5887, 0.763], ["O", 0.001, 0.2821, 0.7467], ["O", 0.1084, 0.5613, 0.8676], ["Sc", 0.1958, 0.7664, 0.8467], ["O", 0.5028, 0.5064, 0.9599], ["O", 0.0339, 0.3125, 0.8087], ["Sc", 0.1519, 0.4551, 0.8358], ["O", 0.6884, 0.3671, 0.9616], ["O", 0.6954, 0.2405, 0.8223], ["Sc", 0.6206, 0.9055, 0.6938], ["O", 0.8353, 0.5006, 0.9126], ["O", 0.3341, 0.1768, 0.959], ["O", 0.6723, 0.84, 0.6129], ["O", 0.6617, 0.8383, 0.9628], ["Sc", 0.6762, 0.0185, 0.9371], ["O", 0.9063, 0.775, 0.7763], ["O", 0.5274, 0.8567, 0.9129], ["Sc", 0.0041, 0.644, 0.6335], ["Sc", 0.4838, 0.6476, 0.6359], ["Sc", 0.4932, 0.5014, 0.8739], ["Sc", 0.599, 0.3505, 0.8154], ["Sc", 0.3423, 0.3364, 0.9371], ["O", 0.6967, 0.1798, 0.9163], ["Sc", 0.1523, 0.3768, 0.8912], ["O", 0.2164, 0.6431, 0.8182], ["O", 0.8827, 0.6536, 0.7245], ["O", 0.1739, 0.3377, 0.9615], ["Sc", 0.2489, 0.2952, 0.6372], ["Sc", 0.1744, 0.5342, 0.9439], ["O", 0.2589, 0.9005, 0.7539], ["Ba", 0.3454, 0.9691, 0.93], ["O", 0.0739, 0.5324, 0.7092], ["O", 0.9279, 0.4271, 0.6586], ["O", 0.0513, 0.2083, 0.6524], ["O", 0.8499, 0.9968, 0.9187], ["Ba", 0.8368, 0.8209, 0.8754], ["O", 0.154, 0.3564, 0.6081], ["O", 0.846, 0.1746, 0.9616], ["Sc", 0.4167, 0.5635, 0.7495], ["O", 0.4956, 0.8289, 0.6545], ["O", 0.7783, 0.856, 0.6965], ["Sc", 0.9834, 0.3281, 0.6293]]}, "structure_after_r2scan": {"lattice_angstrom": [[9.567, 5.524, 0.0], [-9.567, 5.524, 0.0], [0.0, 0.0, 48.98]], "sites_fractional": [["Ga", 0.9995, 0.4993, 0.5718], ["Ga", 0.1638, 0.8302, 0.5746], ["Ga", 0.9999, 0.0016, 0.5657], ["Ga", 0.1641, 0.3377, 0.5718], ["Ga", 0.3314, 0.6658, 0.5731], ["Ga", 0.3249, 0.1638, 0.576], ["Ga", 0.4934, 0.4989, 0.5755], ["Ga", 0.662, 0.8296, 0.5754], ["Ga", 0.4936, 0.9983, 0.5746], ["Ga", 0.6651, 0.3336, 0.5653], ["Ga", 0.83, 0.6646, 0.5763], ["Ga", 0.8308, 0.1675, 0.5734], ["N", 0.1655, 0.6668, 0.5593], ["N", 0.3286, 0.0, 0.561], ["N", 0.165, 0.1697, 0.5589], ["N", 0.3331, 0.5014, 0.5591], ["N", 0.5008, 0.8361, 0.5602], ["N", 0.495, 0.3315, 0.5609], ["N", 0.6644, 0.6649, 0.5615], ["N", 0.8291, 0.9981, 0.5605], ["N", 0.662, 0.1637, 0.5598], ["N", 0.8317, 0.5022, 0.5592], ["N", 0.9973, 0.8316, 0.5605], ["N", 0.9936, 0.3303, 0.5585], ["Ga", 0.1676, 0.6671, 0.5201], ["Ga", 0.3327, 1.0, 0.521], ["Ga", 0.1684, 0.1689, 0.5192], ["Ga", 0.334, 0.5012, 0.52], ["Ga", 0.5001, 0.8335, 0.5207], ["Ga", 0.4968, 0.3335, 0.52], ["Ga", 0.6663, 0.6664, 0.5214], ["Ga", 0.8305, 0.9992, 0.5197], ["Ga", 0.6656, 0.164, 0.5195], ["Ga", 0.8352, 0.5025, 0.5193], ["Ga", 0.9999, 0.8309, 0.5199], ["Ga", 0.9994, 0.333, 0.5196], ["N", 0.0, 0.5, 0.5067], ["N", 0.1667, 0.8333, 0.5067], ["N", 0.0, 0.0, 0.5067], ["N", 0.1667, 0.3333, 0.5067], ["N", 0.3333, 0.6667, 0.5067], ["N", 0.3333, 0.1667, 0.5067], ["N", 0.5, 0.5, 0.5067], ["N", 0.6667, 0.8333, 0.5067], ["N", 0.5, 0.0, 0.5067], ["N", 0.6667, 0.3333, 0.5067], ["N", 0.8333, 0.6667, 0.5067], ["N", 0.8333, 0.1667, 0.5067], ["Ga", 0.0, 0.5, 0.4668], ["Ga", 0.1667, 0.8333, 0.4668], ["Ga", 0.0, 0.0, 0.4668], ["Ga", 0.1667, 0.3333, 0.4668], ["Ga", 0.3333, 0.6667, 0.4668], ["Ga", 0.3333, 0.1667, 0.4668], ["Ga", 0.5, 0.5, 0.4668], ["Ga", 0.6667, 0.8333, 0.4668], ["Ga", 0.5, 0.0, 0.4668], ["Ga", 0.6667, 0.3333, 0.4668], ["Ga", 0.8333, 0.6667, 0.4668], ["Ga", 0.8333, 0.1667, 0.4668], ["N", 0.1667, 0.6667, 0.4537], ["N", 0.3333, 1.0, 0.4537], ["N", 0.1667, 0.1667, 0.4537], ["N", 0.3333, 0.5, 0.4537], ["N", 0.5, 0.8333, 0.4537], ["N", 0.5, 0.3333, 0.4537], ["N", 0.6667, 0.6667, 0.4537], ["N", 0.8333, 1.0, 0.4537], ["N", 0.6667, 0.1667, 0.4537], ["N", 0.8333, 0.5, 0.4537], ["N", 0.0, 0.8333, 0.4537], ["N", 1.0, 0.3333, 0.4537], ["Ga", 0.1667, 0.6667, 0.4138], ["Ga", 0.3333, 1.0, 0.4138], ["Ga", 0.1667, 0.1667, 0.4138], ["Ga", 0.3333, 0.5, 0.4138], ["Ga", 0.5, 0.8333, 0.4138], ["Ga", 0.5, 0.3333, 0.4138], ["Ga", 0.6667, 0.6667, 0.4138], ["Ga", 0.8333, 1.0, 0.4138], ["Ga", 0.6667, 0.1667, 0.4138], ["Ga", 0.8333, 0.5, 0.4138], ["Ga", 0.0, 0.8333, 0.4138], ["Ga", 1.0, 0.3333, 0.4138], ["N", 0.0, 0.5, 0.4007], ["N", 0.1667, 0.8333, 0.4007], ["N", 0.0, 0.0, 0.4007], ["N", 0.1667, 0.3333, 0.4007], ["N", 0.3333, 0.6667, 0.4007], ["N", 0.3333, 0.1667, 0.4007], ["N", 0.5, 0.5, 0.4007], ["N", 0.6667, 0.8333, 0.4007], ["N", 0.5, 0.0, 0.4007], ["N", 0.6667, 0.3333, 0.4007], ["N", 0.8333, 0.6667, 0.4007], ["N", 0.8333, 0.1667, 0.4007], ["Ga", 0.0, 0.5, 0.3607], ["Ga", 0.1667, 0.8333, 0.3607], ["Ga", 0.0, 0.0, 0.3607], ["Ga", 0.1667, 0.3333, 0.3607], ["Ga", 0.3333, 0.6667, 0.3607], ["Ga", 0.3333, 0.1667, 0.3607], ["Ga", 0.5, 0.5, 0.3607], ["Ga", 0.6667, 0.8333, 0.3607], ["Ga", 0.5, 0.0, 0.3607], ["Ga", 0.6667, 0.3333, 0.3607], ["Ga", 0.8333, 0.6667, 0.3607], ["Ga", 0.8333, 0.1667, 0.3607], ["N", 0.1667, 0.6667, 0.3477], ["N", 0.3333, 1.0, 0.3477], ["N", 0.1667, 0.1667, 0.3477], ["N", 0.3333, 0.5, 0.3477], ["N", 0.5, 0.8333, 0.3477], ["N", 0.5, 0.3333, 0.3477], ["N", 0.6667, 0.6667, 0.3477], ["N", 0.8333, 1.0, 0.3477], ["N", 0.6667, 0.1667, 0.3477], ["N", 0.8333, 0.5, 0.3477], ["N", 0.0, 0.8333, 0.3477], ["N", 1.0, 0.3333, 0.3477], ["H", 0.3333, 1.0, 0.3268], ["H", 0.1667, 0.1667, 0.3268], ["H", 0.3333, 0.5, 0.3268], ["H", 0.5, 0.8333, 0.3268], ["H", 0.6667, 0.6667, 0.3268], ["H", 0.6667, 0.1667, 0.3268], ["H", 0.8333, 0.5, 0.3268], ["H", 0.0, 0.8333, 0.3268], ["H", 1.0, 0.3333, 0.3268], ["Ga", 0.9988, 0.4976, 0.0015], ["Ga", 0.1687, 0.8334, 0.0072], ["Ga", 0.004, 0.0027, 1.0], ["Ga", 0.1695, 0.3344, 0.9995], ["Ga", 0.3428, 0.6696, 0.0009], ["Ga", 0.3353, 0.17, 0.9964], ["Ga", 0.5022, 0.5011, 0.998], ["Ga", 0.6675, 0.8337, 0.0003], ["Ga", 0.5084, 0.0025, 0.9992], ["Ga", 0.669, 0.3366, 0.9986], ["Ga", 0.8329, 0.6635, 0.9989], ["Ga", 0.8381, 0.1694, 0.9996], ["N", 0.1711, 0.6668, 0.0132], ["N", 0.3376, 0.003, 0.0117], ["N", 0.1704, 0.1676, 0.0126], ["N", 0.3366, 0.4995, 0.0131], ["N", 0.5043, 0.8364, 0.014], ["N", 0.501, 0.3337, 0.0119], ["N", 0.6676, 0.6665, 0.0127], ["N", 0.8355, 0.0008, 0.0129], ["N", 0.6718, 0.1714, 0.0126], ["N", 0.8348, 0.5018, 0.0136], ["N", 0.0004, 0.8329, 0.0129], ["N", 0.0036, 0.3327, 0.0139], ["Ga", 0.1673, 0.6647, 0.0537], ["Ga", 0.3365, 0.0035, 0.0529], ["Ga", 0.1678, 0.1674, 0.0523], ["Ga", 0.3341, 0.499, 0.0527], ["Ga", 0.501, 0.834, 0.0532], ["Ga", 0.5003, 0.3338, 0.0518], ["Ga", 0.6659, 0.666, 0.0524], ["Ga", 0.8332, 0.0004, 0.0527], ["Ga", 0.6682, 0.1683, 0.0524], ["Ga", 0.8326, 0.4999, 0.0529], ["Ga", 0.9975, 0.833, 0.0534], ["Ga", 0.0005, 0.3322, 0.0531], ["N", 0.0, 0.5, 0.0661], ["N", 0.1667, 0.8333, 0.0661], ["N", 0.0, 0.0, 0.0661], ["N", 0.1667, 0.3333, 0.0661], ["N", 0.3333, 0.6667, 0.0661], ["N", 0.3333, 0.1667, 0.0661], ["N", 0.5, 0.5, 0.0661], ["N", 0.6667, 0.8333, 0.0661], ["N", 0.5, 0.0, 0.0661], ["N", 0.6667, 0.3333, 0.0661], ["N", 0.8333, 0.6667, 0.0661], ["N", 0.8333, 0.1667, 0.0661], ["Ga", 0.0, 0.5, 0.106], ["Ga", 0.1667, 0.8333, 0.106], ["Ga", 0.0, 0.0, 0.106], ["Ga", 0.1667, 0.3333, 0.106], ["Ga", 0.3333, 0.6667, 0.106], ["Ga", 0.3333, 0.1667, 0.106], ["Ga", 0.5, 0.5, 0.106], ["Ga", 0.6667, 0.8333, 0.106], ["Ga", 0.5, 0.0, 0.106], ["Ga", 0.6667, 0.3333, 0.106], ["Ga", 0.8333, 0.6667, 0.106], ["Ga", 0.8333, 0.1667, 0.106], ["N", 0.1667, 0.6667, 0.1191], ["N", 0.3333, 1.0, 0.1191], ["N", 0.1667, 0.1667, 0.1191], ["N", 0.3333, 0.5, 0.1191], ["N", 0.5, 0.8333, 0.1191], ["N", 0.5, 0.3333, 0.1191], ["N", 0.6667, 0.6667, 0.1191], ["N", 0.8333, 1.0, 0.1191], ["N", 0.6667, 0.1667, 0.1191], ["N", 0.8333, 0.5, 0.1191], ["N", 0.0, 0.8333, 0.1191], ["N", 1.0, 0.3333, 0.1191], ["Ga", 0.1667, 0.6667, 0.1591], ["Ga", 0.3333, 1.0, 0.1591], ["Ga", 0.1667, 0.1667, 0.1591], ["Ga", 0.3333, 0.5, 0.1591], ["Ga", 0.5, 0.8333, 0.1591], ["Ga", 0.5, 0.3333, 0.1591], ["Ga", 0.6667, 0.6667, 0.1591], ["Ga", 0.8333, 1.0, 0.1591], ["Ga", 0.6667, 0.1667, 0.1591], ["Ga", 0.8333, 0.5, 0.1591], ["Ga", 0.0, 0.8333, 0.1591], ["Ga", 1.0, 0.3333, 0.1591], ["N", 0.0, 0.5, 0.1721], ["N", 0.1667, 0.8333, 0.1721], ["N", 0.0, 0.0, 0.1721], ["N", 0.1667, 0.3333, 0.1721], ["N", 0.3333, 0.6667, 0.1721], ["N", 0.3333, 0.1667, 0.1721], ["N", 0.5, 0.5, 0.1721], ["N", 0.6667, 0.8333, 0.1721], ["N", 0.5, 0.0, 0.1721], ["N", 0.6667, 0.3333, 0.1721], ["N", 0.8333, 0.6667, 0.1721], ["N", 0.8333, 0.1667, 0.1721], ["Ga", 0.0, 0.5, 0.2121], ["Ga", 0.1667, 0.8333, 0.2121], ["Ga", 0.0, 0.0, 0.2121], ["Ga", 0.1667, 0.3333, 0.2121], ["Ga", 0.3333, 0.6667, 0.2121], ["Ga", 0.3333, 0.1667, 0.2121], ["Ga", 0.5, 0.5, 0.2121], ["Ga", 0.6667, 0.8333, 0.2121], ["Ga", 0.5, 0.0, 0.2121], ["Ga", 0.6667, 0.3333, 0.2121], ["Ga", 0.8333, 0.6667, 0.2121], ["Ga", 0.8333, 0.1667, 0.2121], ["N", 0.1667, 0.6667, 0.2252], ["N", 0.3333, 1.0, 0.2252], ["N", 0.1667, 0.1667, 0.2252], ["N", 0.3333, 0.5, 0.2252], ["N", 0.5, 0.8333, 0.2252], ["N", 0.5, 0.3333, 0.2252], ["N", 0.6667, 0.6667, 0.2252], ["N", 0.8333, 1.0, 0.2252], ["N", 0.6667, 0.1667, 0.2252], ["N", 0.8333, 0.5, 0.2252], ["N", 0.0, 0.8333, 0.2252], ["N", 1.0, 0.3333, 0.2252], ["H", 0.3333, 1.0, 0.246], ["H", 0.1667, 0.1667, 0.246], ["H", 0.3333, 0.5, 0.246], ["H", 0.5, 0.8333, 0.246], ["H", 0.6667, 0.6667, 0.246], ["H", 0.6667, 0.1667, 0.246], ["H", 0.8333, 0.5, 0.246], ["H", 0.0, 0.8333, 0.246], ["H", 1.0, 0.3333, 0.246], ["Sc", 0.2467, 0.6122, 0.6878], ["O", 0.896, 0.0219, 0.7928], ["O", 0.4952, 0.3845, 0.9086], ["O", 0.2932, 0.1729, 0.6114], ["Ba", 0.7424, 0.1896, 0.7687], ["Sc", 0.4141, 0.8658, 0.7465], ["O", 0.2905, 0.3961, 0.8565], ["O", 0.5258, 0.0013, 0.9628], ["Sc", 0.8948, 0.0992, 0.832], ["O", 0.1814, 0.7032, 0.6603], ["O", 0.9976, 0.9978, 0.9625], ["O", 0.5372, 0.548, 0.7239], ["O", 0.9804, 0.5175, 0.7672], ["O", 0.4758, 0.4911, 0.6124], ["Ba", 0.2143, 0.1217, 0.8619], ["O", 0.247, 0.4059, 0.7686], ["O", 0.4138, 0.7408, 0.7133], ["O", 0.349, 0.6838, 0.6099], ["O", 0.1571, 0.8072, 0.6115], ["Sc", 0.8368, 0.3441, 0.9402], ["O", 0.0202, 0.3929, 0.9159], ["O", 0.4139, 0.1463, 0.8218], ["O", 0.6896, 0.0095, 0.8473], ["O", 0.0664, 0.759, 0.8736], ["Sc", 0.1377, 0.7007, 0.7826], ["O", 0.1743, 0.8648, 0.8129], ["O", 0.2575, 0.4573, 0.7147], ["Ba", 0.8815, 0.8817, 0.648], ["O", 0.4914, 0.0004, 0.6124], ["Ba", 0.9402, 0.2274, 0.6942], ["Sc", 0.8255, 0.8334, 0.9428], ["O", 0.1668, 0.2189, 0.9101], ["O", 0.5856, 0.6074, 0.6667], ["O", 0.0067, 0.2574, 0.8605], ["Sc", 0.0827, 0.2151, 0.7769], ["O", 0.605, 0.9956, 0.7296], ["Sc", 0.9963, 0.9191, 0.8019], ["Sc", 0.0102, 0.1556, 0.9394], ["O", 0.1567, 0.0729, 0.78], ["O", 0.9761, 0.9726, 0.841], ["O", 0.8148, 0.1603, 0.6108], ["O", 0.6627, 0.4027, 0.7806], ["O", 0.8258, 0.6703, 0.9618], ["Sc", 0.408, 0.4548, 0.6884], ["Sc", 0.5497, 0.8539, 0.8727], ["Ba", 0.6135, 0.3893, 0.6431], ["O", 0.683, 0.6797, 0.9174], ["O", 0.5585, 0.6883, 0.8653], ["Ba", 0.7911, 0.2942, 0.8725], ["O", 0.3265, 0.5126, 0.916], ["O", 0.9213, 0.6932, 0.6682], ["O", 0.2816, 0.6645, 0.7609], ["O", 0.7013, 0.4449, 0.6905], ["O", 0.6179, 0.4625, 0.8498], ["O", 0.0022, 0.4846, 0.965], ["Sc", 0.0397, 0.603, 0.8993], ["Sc", 0.6752, 0.5041, 0.9351], ["Sc", 0.1054, 0.4614, 0.7462], ["Sc", 0.306, 0.0207, 0.7886], ["Sc", 0.3259, 0.8195, 0.6325], ["O", 0.9823, 0.4851, 0.6082], ["Sc", 0.9057, 0.5356, 0.6908], ["O", 0.1794, 0.6987, 0.9263], ["O", 0.3081, 0.5113, 0.6602], ["Sc", 0.5, 0.6757, 0.9354], ["O", 0.7347, 0.0387, 0.6688], ["O", 0.4799, 0.9823, 0.7866], ["O", 0.3569, 0.6644, 0.9639], ["O", 0.3727, 0.2955, 0.6672], ["O", 0.8474, 0.6598, 0.6128], ["Sc", 0.6489, 0.9919, 0.6327], ["Sc", 0.5301, 0.0352, 0.826], ["O", 0.3995, 0.8847, 0.8548], ["Sc", 0.7098, 0.6326, 0.7005], ["Ba", 0.0278, 0.8935, 0.7304], ["Sc", 0.8264, 0.5607, 0.7629], ["O", 0.981, 0.2502, 0.7471], ["O", 0.1319, 0.5464, 0.868], ["Sc", 0.1952, 0.7457, 0.8463], ["O", 0.5033, 0.5024, 0.9598], ["O", 0.0208, 0.2817, 0.8087], ["Sc", 0.145, 0.4342, 0.8337], ["O", 0.6893, 0.3632, 0.9616], ["O", 0.6879, 0.2325, 0.8231], ["Sc", 0.6146, 0.8872, 0.6966], ["O", 0.8327, 0.496, 0.9119], ["O", 0.3318, 0.1723, 0.9592], ["O", 0.6667, 0.8357, 0.6134], ["O", 0.6663, 0.8336, 0.9621], ["Sc", 0.6801, 0.0151, 0.9371], ["O", 0.9403, 0.7458, 0.78], ["O", 0.5289, 0.8523, 0.9133], ["Sc", 0.0023, 0.6389, 0.6342], ["Sc", 0.479, 0.6456, 0.6362], ["Sc", 0.4845, 0.4887, 0.874], ["Sc", 0.5901, 0.3394, 0.8175], ["Sc", 0.3411, 0.3323, 0.937], ["O", 0.6999, 0.1762, 0.9162], ["Sc", 0.1558, 0.3797, 0.8901], ["O", 0.1652, 0.6111, 0.8159], ["O", 0.8687, 0.6428, 0.7257], ["O", 0.1721, 0.3358, 0.9616], ["Sc", 0.2494, 0.2909, 0.636], ["Sc", 0.1782, 0.5313, 0.9445], ["O", 0.2458, 0.8893, 0.7549], ["Ba", 0.3511, 0.9629, 0.9292], ["O", 0.0621, 0.5198, 0.7104], ["O", 0.925, 0.42, 0.6593], ["O", 0.0528, 0.2023, 0.652], ["O", 0.8493, 0.9982, 0.9195], ["Ba", 0.8165, 0.7351, 0.8689], ["O", 0.1514, 0.3533, 0.6078], ["O", 0.8503, 0.1751, 0.9614], ["Sc", 0.3893, 0.559, 0.7443], ["O", 0.4878, 0.8252, 0.6562], ["O", 0.7788, 0.8465, 0.7013], ["Sc", 0.983, 0.3238, 0.6298]]}, "definitions": "The barrier for holes is the channel's valence edge less the insulator's, and that for electrons is the insulator's conduction edge less the channel's. By our own rule, the glass's valence edge passes over one filled level for every 20 anions, which in oxides usually puts it 0.2 to 0.7 eV under the highest, and with nitrogen can put it further. Its conduction edge passes over up to as many empty levels that are spread over fewer than ten atoms.", "run_times": ["r²SCAN and HSE06 on the channel's crystal (4 atoms): 11 s on 16 vCPUs (Intel Xeon).", "melt, quench and vibrations of the glass with PET-MAD, 6 runs (108 atoms): 1,109 to 1,247 s each on 4 vCPUs (Intel Xeon).", "r²SCAN relaxation of the glass in the DFT code, 6 runs (108 atoms): 198 to 375 s each on 16 vCPUs (AMD EPYC, Intel Xeon).", "levels of the glass in the DFT code, once with HSE06 and twice with dielectric-dependent PBE0, 6 runs (108 atoms): 497 to 1,147 s each on 16 vCPUs (Intel Xeon).", "melt and quench of the insulator on the channel with PET-MAD, 10 runs (285 atoms): 756 to 1,455 s each on 16 vCPUs (AMD EPYC, Intel Xeon).", "r²SCAN relaxation of the stack in the DFT code, 10 runs (375 atoms): 367 to 1,126 s each on 16 vCPUs (AMD EPYC, Intel Xeon)."]}